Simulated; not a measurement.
{"formula": "Na2ZnSiO4", "space_group": "Pc", "property": "Seebeck coefficient against doping and temperature", "of": {"carriers": "electrons"}, "method": {"name": "Boltzmann equation at a constant relaxation time, on r²SCAN's bands with spin–orbit coupling", "program": "The DFT code and BoltzTraP2 26.3.1", "known_error": "In our only tests with gaps over 1 eV in r²SCAN, on three oxides and TiCoSb, whose gaps reach 2.2 eV, it fell short of all 14 measured coefficients, typically by a third."}, "notes": ["BoltzTraP2 interpolated the bands from 209 k-points that symmetry leaves distinct, and misses further points near the edges by about 1 meV.", "Each mass is that of one parabolic band with as many electrons and the same conductivity or Seebeck coefficient.", "The values without an axis are for grains of all orientations side by side. In so low a symmetry the axes are the conductivity's principal ones, which are found anew at each doping and temperature.", "While one sign of carrier conducts, the coefficient depends on how the relaxation time changes with energy, and not on its length. The second set of values has scattering in proportion to the density of states, which in doped crystals missed measurements by more, nearly always falling short, and sometimes had the wrong sign.", "The highest power factor is sought among the dopings of 10¹⁷ to 10²¹ per cm³ that give the coefficient the carriers' own sign, and leave the Fermi level within 0.5 eV of the gap.", "Doping only moves the Fermi level in the static crystal's bands, which is crude at 10²¹ per cm³. Phonon drag and polarons are left out, and whether the crystal can be so doped or so heated isn't calculated.", "The remaining notes are on the crystal's structure and ground state.", "The gap in r²SCAN is typically 20 to 30% too narrow, by our tests."], "caution": "Some of these results are doubtful; see the notes after them.", "structure": {"cell": {"a": 5.234, "b": 5.447, "c": 8.751, "beta": 126.93}, "sites": [["Na", "2a", 0, 0.1836, 0], ["Na", "2a", 0.2597, 0.3223, 0.7552], ["Zn", "2a", 0.496, 0.188, 0.5058], ["Si", "2a", 0.7392, 0.3128, 0.2532], ["O", "2a", 0.0711, 0.2092, 0.4471], ["O", "2a", 0.4563, 0.2896, 0.28], ["O", "2a", 0.6291, 0.1584, 0.0613], ["O", "2a", 0.7904, 0.3976, 0.7258]], "relaxed_in": "r²SCAN", "starting_structure": "a measured one from the Crystallography Open Database"}, "values": {"net_doping_per_cm3": [1e+18, 1e+19, 1e+20, 1e+21], "seebeck_coefficient_microvolt_per_K": {"300 K": [-386, -197, -61, null], "600 K": [-477, -282, -112, null], "900 K": [-530, -334, -152, null]}, "seebeck_coefficient_with_scattering_by_density_of_states_microvolt_per_K": {"300 K": [-337, -156, -39, null], "600 K": [-428, -235, -77, null], "900 K": [-480, -285, -111, null]}, "seebeck_coefficient_by_axis_microvolt_per_K": {"best conducting": {"300 K": [-386, -197, -61, null], "600 K": [-477, -282, -112, null], "900 K": [-530, -334, -152, null]}, "second": {"300 K": [-386, -197, -60, null], "600 K": [-476, -282, -112, null], "900 K": [-530, -333, -152, null]}, "third": {"300 K": [-387, -197, -61, null], "600 K": [-477, -282, -112, null], "900 K": [-530, -334, -152, null]}}, "conductivity_over_relaxation_time_1e18_per_ohm_m_s": {"300 K": [0.064, 0.63, 6.1, null], "600 K": [0.062, 0.62, 6.0, null], "900 K": [0.061, 0.6, 5.9, null]}, "conductivity_over_relaxation_time_by_axis_1e18_per_ohm_m_s": {"best conducting": {"300 K": [0.066, 0.65, 6.3, null], "600 K": [0.064, 0.64, 6.2, null], "900 K": [0.062, 0.62, 6.1, null]}, "second": {"300 K": [0.063, 0.63, 6.0, null], "600 K": [0.062, 0.61, 5.9, null], "900 K": [0.06, 0.6, 5.8, null]}, "third": {"300 K": [0.062, 0.62, 5.9, null], "600 K": [0.061, 0.61, 5.9, null], "900 K": [0.059, 0.59, 5.8, null]}}, "fermi_level_above_the_conduction_band_bottom_eV": {"300 K": [-0.05, 0.02, 0.17, null], "600 K": [-0.16, -0.03, 0.16, null], "900 K": [-0.28, -0.1, 0.14, null]}, "conductivity_mass_in_electron_masses": {"300 K": [0.44, 0.44, 0.46, null], "600 K": [0.45, 0.45, 0.47, null], "900 K": [0.46, 0.47, 0.48, null]}, "seebeck_mass_in_electron_masses": {"300 K": [0.43, 0.44, 0.44, null], "600 K": [0.44, 0.44, 0.45, null], "900 K": [0.44, 0.44, 0.45, null]}, "highest_power_factor_over_relaxation_time_1e10_W_per_m_K2_s": {"300 K": 2.7, "600 K": 7.6, "900 K": 14}, "doping_at_that_power_factor_per_cm3": {"300 K": 3e+19, "600 K": 7e+19, "900 K": 1e+20}, "seebeck_coefficient_at_that_power_factor_microvolt_per_K": {"300 K": -129, "600 K": -131, "900 K": -134}, "gap_of_these_bands_eV": 3.88}, "ground_state": {"method": "r²SCAN", "program": "dft", "energy_above_hull_meV_per_atom": 0, "magnetic_order": "none"}, "notes_on_the_results": {"notes": ["The bands have a gap of 3.88 eV, against a gap of 3.88 eV without spin–orbit coupling.", "Within 0.3 eV of their bottom, the conduction bands have minima at Γ (one valley).", "A null Seebeck coefficient at one doping is where the Fermi level would lie over 0.5 eV beyond the gap, which wasn't calculated."]}, "run_times": {"this_property": ["r²SCAN+SOC single point with band energies, 3 runs (16 atoms, 54 k-points): from 22 s (bands at 63 k-points) to 34 s (bands at 140 k-points) on 16 vCPUs, summing to 82 s.", "BoltzTraP2, band interpolation and Boltzmann transport (16 atoms, 20 bands, 209 irreducible k-points): 12 s on 4 vCPUs (AMD EPYC).", "BoltzTraP2, band interpolation and search for valleys (16 atoms, 20 bands, 209 irreducible k-points): 5 s on 4 vCPUs (AMD EPYC).", "Together these used 23 vCPU-minutes."]}}